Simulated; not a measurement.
{"formula": "BeSnAsP", "space_group": "I2_12_12_1", "property": "piezoelectric response", "method": {"name": "r²SCAN, from the Berry phases and stresses of strained cells, the Born charges and the vibrations at Γ, at 0 K", "program": "dft", "known_error": "In our tests of r²SCAN on three crystals like wurtzite, d₃₃ was 2 to 20% from the measured one, and a soft crystal's coefficients, or those whose electrons' and atoms' parts largely cancel, can be much further off."}, "notes": ["The coefficients are the independent ones of one domain, in Voigt's notation, with x along a and y in the plane of a and b. e is for a held strain, and d for a free crystal.", "The values leave out spin–orbit coupling."], "caution": "Some of these results are doubtful; see the notes after them.", "structure": {"cell": {"a": 5.509, "b": 5.508, "c": 11.087}, "sites": [["Be", "4c", 0, 0.25, 0.1321], ["Sn", "4c", 0, 0.25, 0.6268], ["As", "4b", 0.25, 0.443, 0], ["P", "4a", 0.2026, 0, 0.25]], "relaxed_in": "r²SCAN", "starting_structure": "a calculated one from the Open Quantum Materials Database"}, "values": {"largest_longitudinal_e_C_per_m2": 0.07, "largest_longitudinal_d_pC_per_N": 0.6, "largest_shear_d_pC_per_N": 1.2, "size_of_hydrostatic_d_pC_per_N": 0.0, "largest_longitudinal_g_mV_m_per_N": 5.1, "largest_thickness_coupling_k2_percent": 0.0, "largest_shear_thickness_coupling_k2_percent": 0.1, "largest_clamped_film_e31f_C_per_m2": 0.07, "largest_harvesting_figure_GPa": 0.0, "e_C_per_m2": {"e14": 0.07, "e25": 0.06, "e36": 0.05}, "d_pC_per_N": {"d14": 1.2, "d25": 1.0, "d36": 0.8}, "elastic_constants_GPa": {"C11": 122, "C12": 51.1, "C13": 47.6, "C22": 123, "C23": 48.2, "C33": 122, "C44": 61.6, "C55": 61.4, "C66": 64.7}}, "ground_state": {"method": "r²SCAN", "program": "dft", "energy_above_hull_meV_per_atom": 8, "magnetic_order": "none"}, "notes_on_the_results": {"notes": ["The longitudinal e is largest in size along (x, y, z) = (0.58, 0.58, 0.58), at +0.07 C/m². Of that, +0.62 comes from the electrons with the atoms held, and −0.55 from the atoms' shifts.", "A plate's most nearly longitudinal thickness vibration has a coupling k² of under 0.1%, however the plate is cut. A shear thickness vibration's k² is up to 0.1%, with the normal along (x, y, z) = (0.71, 0.71, 0.00). Its motion is along (x, y, z) = (0.00, 0.00, 1.00), with an e of 0.07 C/m² in size and a stiffness at zero field of 61.5 GPa. The static permittivity along that normal is 12.6.", "In a film that its substrate holds in the plane, the transverse coefficient e₃₁,f, which is the charge on its faces for a stretch in the plane, is up to 0.07 C/m² in size, with the film's normal along a. With that normal, e₃₁,f is −0.07 C/m² for a stretch along (x, y, z) = (0.00, 0.71, −0.71), against +0.07 for one across that. Of the −0.07, −0.52 comes from the electrons with the atoms held, and +0.45 from the atoms' shifts. The harvesting figure e₃₁,f²/ε is under 0.1 GPa.", "In size, the largest longitudinal d is 0.6 pC/N, along (x, y, z) = (0.58, 0.58, 0.58). The largest voltage coefficient g of a plate with electrodes on its faces, which is d over the free crystal's permittivity, both along its normal, is 5.1 mV m/N, along (x, y, z) = (0.58, 0.58, 0.58). The largest shear coefficient of any cut is 1.2 pC/N in size, with the field along a, and the shear in the plane normal to the field. The crystal isn't polar, so an equal pressure on all sides gives no polarisation.", "No total e here reaches 0.1 C/m², and two programs' values can differ by 0.02 C/m², so e and the figures that follow from it are rough.", "The remaining notes are on the crystal's structure and ground state.", "At its size, the gap in r²SCAN is typically 20 to 40% too narrow, by our tests, and can be under half the real one."]}, "run_times": {"this_property": ["r²SCAN DFPT Γ-point phonons, permittivity and Born charges with their ground state (8 atoms, 128 k-points, 432-point k-mesh for the density and further k-points of its own for the field's response): 3.2 min on 16 vCPUs (AMD EPYC).", "r²SCAN single point with Berry-phase polarisation, 7 runs (8 atoms, 6×6×6 k-mesh): 22 to 35 s each on 4 vCPUs (AMD EPYC), summing to 3.2 min.", "Together these used 64 vCPU-minutes."]}}